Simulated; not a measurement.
{"material": "amorphous Ga₀.₈Zn₀.₂O₁.₄ on GaN", "family": "amorphous insulators on GaN and silicon carbide", "design": {"channel": "GaN", "host": "Ga", "guest": "Zn", "share": 0.2, "nitrogen": 0}, "what": "one periodic stack of amorphous Ga₀.₈Zn₀.₂O₁.₄ and GaN(0001), with two interfaces", "formula": "Ga164Zn11H18N120O86", "method": "Quenched from the melt with the learned potential PET-MAD, and partly relaxed in r²SCAN with the channel's inner planes held. The barriers use this stack's line-up, HSE06 edges for the channel, and dielectric-dependent PBE0 edges for the vibrating glass. The channel is two mirrored halves, whose backs are capped with hydrogen and face each other across a gap.", "check_against_measurements": {"summary": "Barriers for holes were compared with 18 photoemission values from three groups, mostly of simple oxides on GaN. A change of insulator within one group's values was 0.63 eV off, against 1.03 eV for predicting no change, but among the metal oxides alone it was hardly better than predicting no change. Barriers for electrons failed the same check (1.6 eV off, no better than no change), and oxynitrides, the interface's own dipole and the other properties are unchecked.", "properties": {"barrier for holes": {"bar": "missed, with an error in a change of 0.63 eV, where 0.5 was allowed and predicting no change gives 1.03", "least_change_taken_as_resolved": "0.65 eV"}}, "failed": {"barrier for electrons": "an error in a change of 1.63 eV, against a bar of 0.50 and 1.60 for predicting no change"}}, "known_limit": "Against 12 measured cases on GaN and SiC, ten of this method's conduction edges were within about 0.8 eV, as often high as low. MgO's was about 3 eV too low, and that of an oxide of Al and Ti 1.5 eV too high. So a change in the barrier for electrons between insulators was no better than predicting none.", "caveats": ["By our own rule, a cell is partly crystallised if its cations' strongest Bragg peak is over half a perfect crystal's. Glassy ones have 0.15 to 0.4 of it, and some lie between.", "The hybrid's gaps of these glasses can miss those of real films by about 2 eV either way. Silica's is 9.9 eV against a measured 8.9 (Afanas'ev and Stesmans, 2000), and MgO's barriers on GaN are 2.3 eV for holes and 0.1 for electrons, against a measured 1.2 and 2.8 (Supardan and colleagues, 2019)."], "against_photoemission": "This very pair wasn't compared. In the check's Ga₂O₃ on GaN, the insulator's conduction edge over the channel's valence edge is 0.38 eV below one group's measured value, and the barrier for holes is within 0.1 eV of one group's measured value. This design may miss by another amount.", "quench_ps": 13.8, "partly_crystallised": false, "strongest_bragg_peak_of_the_cations": 0.28, "barriers_ev": {"electrons": -0.183, "holes": 1.67}, "r2scan_gap_at_one_k_point_ev": 2.207, "largest_force_left_ev_angstrom": 0.078, "structure_from_learned_potential": {"lattice_angstrom": [[9.567, 5.524, 0.0], [-9.567, 5.524, 0.0], [0.0, 0.0, 47.765]], "sites_fractional": [["Ga", 0.9977, 0.4989, 0.5864], ["Ga", 0.1647, 0.8351, 0.5859], ["Ga", 0.9943, 0.9969, 0.5878], ["Ga", 0.159, 0.3274, 0.5896], ["Ga", 0.3285, 0.6678, 0.5884], ["Ga", 0.332, 0.1682, 0.5839], ["Ga", 0.4966, 0.4984, 0.5878], ["Ga", 0.6629, 0.8314, 0.5886], ["Ga", 0.5022, 0.9939, 0.5859], ["Ga", 0.6629, 0.3307, 0.5866], ["Ga", 0.8287, 0.6645, 0.5874], ["Ga", 0.8287, 0.1689, 0.5884], ["N", 0.1641, 0.6675, 0.5736], ["N", 0.3353, 0.9993, 0.574], ["N", 0.1617, 0.1653, 0.5737], ["N", 0.3268, 0.4971, 0.5763], ["N", 0.4961, 0.8256, 0.573], ["N", 0.4994, 0.3355, 0.5728], ["N", 0.6631, 0.665, 0.5742], ["N", 0.8271, 0.0005, 0.575], ["N", 0.6635, 0.1659, 0.5731], ["N", 0.8296, 0.4974, 0.574], ["N", 0.9956, 0.8312, 0.5735], ["N", 0.9979, 0.332, 0.574], ["Ga", 0.1668, 0.6667, 0.533], ["Ga", 0.334, 0.9995, 0.5328], ["Ga", 0.165, 0.1668, 0.533], ["Ga", 0.3321, 0.4994, 0.5342], ["Ga", 0.4998, 0.8317, 0.5329], ["Ga", 0.5008, 0.3345, 0.5325], ["Ga", 0.6663, 0.6667, 0.5334], ["Ga", 0.832, 0.0, 0.5338], ["Ga", 0.6669, 0.1669, 0.5328], ["Ga", 0.833, 0.4999, 0.5332], ["Ga", 0.999, 0.833, 0.533], ["Ga", 0.9998, 0.3328, 0.5334], ["N", 0.0, 0.5, 0.5196], ["N", 0.1667, 0.8333, 0.5196], ["N", 0.0, 0.0, 0.5196], ["N", 0.1667, 0.3333, 0.5196], ["N", 0.3333, 0.6667, 0.5196], ["N", 0.3333, 0.1667, 0.5196], ["N", 0.5, 0.5, 0.5196], ["N", 0.6667, 0.8333, 0.5196], ["N", 0.5, 0.0, 0.5196], ["N", 0.6667, 0.3333, 0.5196], ["N", 0.8333, 0.6667, 0.5196], ["N", 0.8333, 0.1667, 0.5196], ["Ga", 0.0, 0.5, 0.4787], ["Ga", 0.1667, 0.8333, 0.4787], ["Ga", 0.0, 0.0, 0.4787], ["Ga", 0.1667, 0.3333, 0.4787], ["Ga", 0.3333, 0.6667, 0.4787], ["Ga", 0.3333, 0.1667, 0.4787], ["Ga", 0.5, 0.5, 0.4787], ["Ga", 0.6667, 0.8333, 0.4787], ["Ga", 0.5, 0.0, 0.4787], ["Ga", 0.6667, 0.3333, 0.4787], ["Ga", 0.8333, 0.6667, 0.4787], ["Ga", 0.8333, 0.1667, 0.4787], ["N", 0.1667, 0.6667, 0.4653], ["N", 0.3333, 1.0, 0.4653], ["N", 0.1667, 0.1667, 0.4653], ["N", 0.3333, 0.5, 0.4653], ["N", 0.5, 0.8333, 0.4653], ["N", 0.5, 0.3333, 0.4653], ["N", 0.6667, 0.6667, 0.4653], ["N", 0.8333, 1.0, 0.4653], ["N", 0.6667, 0.1667, 0.4653], ["N", 0.8333, 0.5, 0.4653], ["N", 0.0, 0.8333, 0.4653], ["N", 1.0, 0.3333, 0.4653], ["Ga", 0.1667, 0.6667, 0.4243], ["Ga", 0.3333, 1.0, 0.4243], ["Ga", 0.1667, 0.1667, 0.4243], ["Ga", 0.3333, 0.5, 0.4243], ["Ga", 0.5, 0.8333, 0.4243], ["Ga", 0.5, 0.3333, 0.4243], ["Ga", 0.6667, 0.6667, 0.4243], ["Ga", 0.8333, 1.0, 0.4243], ["Ga", 0.6667, 0.1667, 0.4243], ["Ga", 0.8333, 0.5, 0.4243], ["Ga", 0.0, 0.8333, 0.4243], ["Ga", 1.0, 0.3333, 0.4243], ["N", 0.0, 0.5, 0.4109], ["N", 0.1667, 0.8333, 0.4109], ["N", 0.0, 0.0, 0.4109], ["N", 0.1667, 0.3333, 0.4109], ["N", 0.3333, 0.6667, 0.4109], ["N", 0.3333, 0.1667, 0.4109], ["N", 0.5, 0.5, 0.4109], ["N", 0.6667, 0.8333, 0.4109], ["N", 0.5, 0.0, 0.4109], ["N", 0.6667, 0.3333, 0.4109], ["N", 0.8333, 0.6667, 0.4109], ["N", 0.8333, 0.1667, 0.4109], ["Ga", 0.0, 0.5, 0.3699], ["Ga", 0.1667, 0.8333, 0.3699], ["Ga", 0.0, 0.0, 0.3699], ["Ga", 0.1667, 0.3333, 0.3699], ["Ga", 0.3333, 0.6667, 0.3699], ["Ga", 0.3333, 0.1667, 0.3699], ["Ga", 0.5, 0.5, 0.3699], ["Ga", 0.6667, 0.8333, 0.3699], ["Ga", 0.5, 0.0, 0.3699], ["Ga", 0.6667, 0.3333, 0.3699], ["Ga", 0.8333, 0.6667, 0.3699], ["Ga", 0.8333, 0.1667, 0.3699], ["N", 0.1667, 0.6667, 0.3565], ["N", 0.3333, 1.0, 0.3565], ["N", 0.1667, 0.1667, 0.3565], ["N", 0.3333, 0.5, 0.3565], ["N", 0.5, 0.8333, 0.3565], ["N", 0.5, 0.3333, 0.3565], ["N", 0.6667, 0.6667, 0.3565], ["N", 0.8333, 1.0, 0.3565], ["N", 0.6667, 0.1667, 0.3565], ["N", 0.8333, 0.5, 0.3565], ["N", 0.0, 0.8333, 0.3565], ["N", 1.0, 0.3333, 0.3565], ["H", 0.3333, 1.0, 0.3352], ["H", 0.1667, 0.1667, 0.3352], ["H", 0.3333, 0.5, 0.3352], ["H", 0.5, 0.8333, 0.3352], ["H", 0.6667, 0.6667, 0.3352], ["H", 0.6667, 0.1667, 0.3352], ["H", 0.8333, 0.5, 0.3352], ["H", 0.0, 0.8333, 0.3352], ["H", 1.0, 0.3333, 0.3352], ["Ga", 0.002, 0.4965, 0.9996], ["Ga", 0.1679, 0.8269, 0.9995], ["Ga", 0.003, 0.0011, 0.9997], ["Ga", 0.1722, 0.335, 0.0016], ["Ga", 0.3317, 0.6657, 0.9992], ["Ga", 0.3431, 0.1687, 0.997], ["Ga", 0.5013, 0.5041, 0.9997], ["Ga", 0.6684, 0.8347, 0.9989], ["Ga", 0.5063, 0.9997, 0.9989], ["Ga", 0.6734, 0.3332, 0.0032], ["Ga", 0.8331, 0.6641, 0.0014], ["Ga", 0.8357, 0.1662, 1.0], ["N", 0.1661, 0.6631, 0.0138], ["N", 0.3359, 0.9985, 0.0111], ["N", 0.1747, 0.166, 0.0123], ["N", 0.3375, 0.5037, 0.0142], ["N", 0.4997, 0.8318, 0.0128], ["N", 0.5042, 0.3367, 0.0128], ["N", 0.6681, 0.6684, 0.0131], ["N", 0.836, 0.9997, 0.0133], ["N", 0.669, 0.1636, 0.0146], ["N", 0.8391, 0.502, 0.0145], ["N", 0.0028, 0.8322, 0.0131], ["N", 0.0011, 0.3312, 0.0139], ["Ga", 0.1667, 0.6661, 0.0543], ["Ga", 0.3339, 0.0001, 0.0532], ["Ga", 0.1681, 0.1662, 0.0537], ["Ga", 0.3342, 0.5012, 0.0545], ["Ga", 0.4998, 0.833, 0.0537], ["Ga", 0.4997, 0.3337, 0.054], ["Ga", 0.6666, 0.6672, 0.0541], ["Ga", 0.8336, 0.9999, 0.054], ["Ga", 0.667, 0.1654, 0.0548], ["Ga", 0.835, 0.5007, 0.0549], ["Ga", 0.0008, 0.8335, 0.054], ["Ga", 0.9997, 0.333, 0.0544], ["N", 0.0, 0.5, 0.0678], ["N", 0.1667, 0.8333, 0.0678], ["N", 0.0, 0.0, 0.0678], ["N", 0.1667, 0.3333, 0.0678], ["N", 0.3333, 0.6667, 0.0678], ["N", 0.3333, 0.1667, 0.0678], ["N", 0.5, 0.5, 0.0678], ["N", 0.6667, 0.8333, 0.0678], ["N", 0.5, 0.0, 0.0678], ["N", 0.6667, 0.3333, 0.0678], ["N", 0.8333, 0.6667, 0.0678], ["N", 0.8333, 0.1667, 0.0678], ["Ga", 0.0, 0.5, 0.1087], ["Ga", 0.1667, 0.8333, 0.1087], ["Ga", 0.0, 0.0, 0.1087], ["Ga", 0.1667, 0.3333, 0.1087], ["Ga", 0.3333, 0.6667, 0.1087], ["Ga", 0.3333, 0.1667, 0.1087], ["Ga", 0.5, 0.5, 0.1087], ["Ga", 0.6667, 0.8333, 0.1087], ["Ga", 0.5, 0.0, 0.1087], ["Ga", 0.6667, 0.3333, 0.1087], ["Ga", 0.8333, 0.6667, 0.1087], ["Ga", 0.8333, 0.1667, 0.1087], ["N", 0.1667, 0.6667, 0.1221], ["N", 0.3333, 1.0, 0.1221], ["N", 0.1667, 0.1667, 0.1221], ["N", 0.3333, 0.5, 0.1221], ["N", 0.5, 0.8333, 0.1221], ["N", 0.5, 0.3333, 0.1221], ["N", 0.6667, 0.6667, 0.1221], ["N", 0.8333, 1.0, 0.1221], ["N", 0.6667, 0.1667, 0.1221], ["N", 0.8333, 0.5, 0.1221], ["N", 0.0, 0.8333, 0.1221], ["N", 1.0, 0.3333, 0.1221], ["Ga", 0.1667, 0.6667, 0.1631], ["Ga", 0.3333, 1.0, 0.1631], ["Ga", 0.1667, 0.1667, 0.1631], ["Ga", 0.3333, 0.5, 0.1631], ["Ga", 0.5, 0.8333, 0.1631], ["Ga", 0.5, 0.3333, 0.1631], ["Ga", 0.6667, 0.6667, 0.1631], ["Ga", 0.8333, 1.0, 0.1631], ["Ga", 0.6667, 0.1667, 0.1631], ["Ga", 0.8333, 0.5, 0.1631], ["Ga", 0.0, 0.8333, 0.1631], ["Ga", 1.0, 0.3333, 0.1631], ["N", 0.0, 0.5, 0.1765], ["N", 0.1667, 0.8333, 0.1765], ["N", 0.0, 0.0, 0.1765], ["N", 0.1667, 0.3333, 0.1765], ["N", 0.3333, 0.6667, 0.1765], ["N", 0.3333, 0.1667, 0.1765], ["N", 0.5, 0.5, 0.1765], ["N", 0.6667, 0.8333, 0.1765], ["N", 0.5, 0.0, 0.1765], ["N", 0.6667, 0.3333, 0.1765], ["N", 0.8333, 0.6667, 0.1765], ["N", 0.8333, 0.1667, 0.1765], ["Ga", 0.0, 0.5, 0.2175], ["Ga", 0.1667, 0.8333, 0.2175], ["Ga", 0.0, 0.0, 0.2175], ["Ga", 0.1667, 0.3333, 0.2175], ["Ga", 0.3333, 0.6667, 0.2175], ["Ga", 0.3333, 0.1667, 0.2175], ["Ga", 0.5, 0.5, 0.2175], ["Ga", 0.6667, 0.8333, 0.2175], ["Ga", 0.5, 0.0, 0.2175], ["Ga", 0.6667, 0.3333, 0.2175], ["Ga", 0.8333, 0.6667, 0.2175], ["Ga", 0.8333, 0.1667, 0.2175], ["N", 0.1667, 0.6667, 0.2309], ["N", 0.3333, 1.0, 0.2309], ["N", 0.1667, 0.1667, 0.2309], ["N", 0.3333, 0.5, 0.2309], ["N", 0.5, 0.8333, 0.2309], ["N", 0.5, 0.3333, 0.2309], ["N", 0.6667, 0.6667, 0.2309], ["N", 0.8333, 1.0, 0.2309], ["N", 0.6667, 0.1667, 0.2309], ["N", 0.8333, 0.5, 0.2309], ["N", 0.0, 0.8333, 0.2309], ["N", 1.0, 0.3333, 0.2309], ["H", 0.3333, 1.0, 0.2523], ["H", 0.1667, 0.1667, 0.2523], ["H", 0.3333, 0.5, 0.2523], ["H", 0.5, 0.8333, 0.2523], ["H", 0.6667, 0.6667, 0.2523], ["H", 0.6667, 0.1667, 0.2523], ["H", 0.8333, 0.5, 0.2523], ["H", 0.0, 0.8333, 0.2523], ["H", 1.0, 0.3333, 0.2523], ["Ga", 0.6328, 0.1483, 0.6419], ["O", 0.1183, 0.3047, 0.6286], ["O", 0.125, 0.8628, 0.7516], ["O", 0.6541, 0.3621, 0.7921], ["O", 0.4048, 0.5901, 0.734], ["O", 0.1819, 0.3538, 0.9641], ["O", 0.1286, 0.2534, 0.8617], ["O", 0.7166, 0.3314, 0.966], ["Ga", 0.0876, 0.6812, 0.7599], ["O", 0.4546, 0.6727, 0.9116], ["Ga", 0.9987, 0.8172, 0.9492], ["Zn", 0.2712, 0.5993, 0.8137], ["O", 0.8771, 0.8648, 0.8539], ["Zn", 0.7545, 0.12, 0.8145], ["O", 0.8011, 0.489, 0.697], ["Ga", 0.2951, 0.1052, 0.8085], ["Zn", 0.961, 0.9784, 0.8191], ["O", 0.6812, 0.5416, 0.8434], ["O", 0.1472, 0.1392, 0.8121], ["O", 0.018, 0.2096, 0.9147], ["O", 0.8217, 0.2161, 0.6258], ["O", 0.2666, 0.6881, 0.85], ["Ga", 0.0926, 0.2691, 0.791], ["Ga", 0.8048, 0.9769, 0.7616], ["O", 0.4112, 0.2676, 0.829], ["Ga", 0.3081, 0.9929, 0.7454], ["O", 0.547, 0.0298, 0.9608], ["Zn", 0.7269, 0.4559, 0.7544], ["O", 0.453, 0.8041, 0.807], ["O", 0.3875, 0.468, 0.8644], ["Ga", 0.0212, 0.3207, 0.945], ["O", 0.8421, 0.0892, 0.725], ["Ga", 0.3787, 0.8754, 0.835], ["O", 0.6429, 0.2265, 0.8453], ["O", 0.403, 0.6502, 0.6719], ["Zn", 0.958, 0.0217, 0.9229], ["Zn", 0.6446, 0.7423, 0.9273], ["O", 0.2022, 0.6287, 0.7785], ["O", 0.9528, 0.2658, 0.8138], ["O", 0.6288, 0.3004, 0.6255], ["Ga", 0.6473, 0.3112, 0.6978], ["O", 0.6143, 0.3699, 0.9231], ["O", 0.4067, 0.1956, 0.9587], ["O", 0.4283, 0.0511, 0.6572], ["O", 0.3315, 0.1781, 0.6224], ["O", 0.2346, 0.7782, 0.6797], ["O", 0.6176, 0.0765, 0.7843], ["O", 0.6626, 0.5772, 0.7372], ["Ga", 0.4316, 0.5365, 0.6954], ["O", 0.075, 0.4809, 0.6739], ["Ga", 0.0392, 0.1902, 0.7323], ["Ga", 0.4004, 0.9393, 0.6886], ["Zn", 0.6224, 0.7807, 0.817], ["O", 0.6437, 0.7943, 0.6269], ["O", 0.941, 0.1705, 0.6713], ["Ga", 0.1455, 0.638, 0.938], ["O", 0.8622, 0.85, 0.7484], ["O", 0.4876, 0.5149, 0.9605], ["Ga", 0.3327, 0.5264, 0.9403], ["O", 0.3526, 0.0612, 0.7098], ["Ga", 0.179, 0.3446, 0.8961], ["Ga", 0.7969, 0.4855, 0.9424], ["Ga", 0.8308, 0.7202, 0.7763], ["O", 0.9497, 0.7616, 0.6995], ["O", 0.9693, 0.6713, 0.8633], ["Zn", 0.0119, 0.5949, 0.6961], ["Ga", 0.5701, 0.6599, 0.7535], ["Ga", 0.289, 0.3341, 0.8382], ["O", 0.8322, 0.6531, 0.962], ["O", 0.1078, 0.5935, 0.7289], ["O", 0.1303, 0.3544, 0.7529], ["O", 0.58, 0.754, 0.8569], ["O", 0.2514, 0.419, 0.8082], ["Ga", 0.0949, 0.6114, 0.8733], ["Ga", 0.5738, 0.1942, 0.9425], ["Ga", 0.0548, 0.1313, 0.6485], ["Ga", 0.256, 0.0119, 0.6432], ["O", 0.9836, 0.9867, 0.6252], ["O", 0.7109, 0.2105, 0.6783], ["Ga", 0.4565, 0.36, 0.9386], ["O", 0.9446, 0.7942, 0.8063], ["O", 0.621, 0.624, 0.6831], ["Ga", 0.8885, 0.6976, 0.8955], ["Ga", 0.0177, 0.8998, 0.7259], ["O", 0.4794, 0.9348, 0.8684], ["Ga", 0.767, 0.0823, 0.6899], ["O", 0.6183, 0.848, 0.7535], ["O", 0.633, 0.2764, 0.7361], ["O", 0.3764, 0.131, 0.7724], ["O", 0.5773, 0.9351, 0.6801], ["O", 0.7551, 0.9423, 0.9121], ["Zn", 0.6659, 0.648, 0.6433], ["Ga", 0.514, 0.8184, 0.646], ["Ga", 0.9829, 0.3454, 0.6457], ["O", 0.8532, 0.1662, 0.9608], ["Ga", 0.6953, 0.0184, 0.941], ["O", 0.9872, 0.1121, 0.7686], ["Zn", 0.7561, 0.9178, 0.872], ["O", 0.6653, 0.8517, 0.961], ["O", 0.3037, 0.6563, 0.9609], ["Ga", 0.394, 0.75, 0.8853], ["O", 0.0135, 0.5138, 0.6248], ["O", 0.7801, 0.9571, 0.8028], ["O", 0.9002, 0.6055, 0.7656], ["O", 0.2953, 0.356, 0.6999], ["O", 0.0053, 0.9777, 0.9619], ["O", 0.7914, 0.1065, 0.8584], ["Ga", 0.2249, 0.5417, 0.7456], ["Ga", 0.6075, 0.3566, 0.8295], ["Ga", 0.639, 0.119, 0.8748], ["O", 0.6999, 0.6449, 0.8991], ["O", 0.1789, 0.0879, 0.6672], ["O", 0.1601, 0.4764, 0.9198], ["O", 0.9996, 0.4794, 0.9602], ["O", 0.1579, 0.8459, 0.625], ["O", 0.1396, 0.7866, 0.9605], ["O", 0.3354, 0.7105, 0.6264], ["Ga", 0.8605, 0.703, 0.8384], ["O", 0.2192, 0.7226, 0.9018], ["Ga", 0.2361, 0.6317, 0.6601], ["O", 0.824, 0.6515, 0.6262], ["Ga", 0.5708, 0.5886, 0.8694], ["Zn", 0.9964, 0.6736, 0.6364], ["Ga", 0.7623, 0.6312, 0.7036], ["Ga", 0.9709, 0.2697, 0.8523], ["Ga", 0.2987, 0.1931, 0.6963], ["O", 0.496, 0.3078, 0.6796], ["O", 0.5022, 0.4815, 0.6266], ["O", 0.645, 0.6605, 0.7887], ["Ga", 0.4861, 0.3213, 0.6408], ["O", 0.0167, 0.4267, 0.8707], ["O", 0.9877, 0.8652, 0.9131], ["O", 0.5627, 0.9842, 0.6218], ["O", 0.3329, 0.3773, 0.9172], ["Ga", 0.5695, 0.2015, 0.7716], ["O", 0.9375, 0.5869, 0.9174], ["O", 0.646, 0.1296, 0.9133], ["O", 0.3938, 0.8904, 0.7435], ["O", 0.1249, 0.0912, 0.7211], ["Ga", 0.4993, 0.893, 0.772], ["O", 0.2814, 0.9439, 0.8194]]}, "structure_after_r2scan": {"lattice_angstrom": [[9.567, 5.524, 0.0], [-9.567, 5.524, 0.0], [0.0, 0.0, 47.765]], "sites_fractional": [["Ga", 0.9973, 0.4987, 0.586], ["Ga", 0.165, 0.8356, 0.5861], ["Ga", 0.9947, 0.9972, 0.5879], ["Ga", 0.1587, 0.3276, 0.5895], ["Ga", 0.3282, 0.6681, 0.5886], ["Ga", 0.3317, 0.1684, 0.5842], ["Ga", 0.4965, 0.4983, 0.588], ["Ga", 0.6628, 0.8311, 0.5888], ["Ga", 0.5024, 0.9942, 0.5861], ["Ga", 0.6624, 0.3305, 0.5867], ["Ga", 0.8287, 0.6645, 0.5875], ["Ga", 0.8285, 0.1693, 0.5885], ["N", 0.1643, 0.6681, 0.5737], ["N", 0.3355, 0.9999, 0.5742], ["N", 0.1619, 0.1657, 0.5737], ["N", 0.3269, 0.4975, 0.5764], ["N", 0.4963, 0.8261, 0.5733], ["N", 0.499, 0.3353, 0.573], ["N", 0.6631, 0.6651, 0.5744], ["N", 0.8274, 0.0005, 0.5753], ["N", 0.6634, 0.1659, 0.5732], ["N", 0.8289, 0.4974, 0.574], ["N", 0.9957, 0.8315, 0.5737], ["N", 0.9975, 0.3317, 0.574], ["Ga", 0.167, 0.667, 0.533], ["Ga", 0.334, 0.9997, 0.5329], ["Ga", 0.165, 0.1669, 0.5331], ["Ga", 0.332, 0.4995, 0.5342], ["Ga", 0.4998, 0.8318, 0.533], ["Ga", 0.5007, 0.3345, 0.5326], ["Ga", 0.6663, 0.6668, 0.5335], ["Ga", 0.8321, 0.0001, 0.5339], ["Ga", 0.6669, 0.1669, 0.5328], ["Ga", 0.8327, 0.4999, 0.5331], ["Ga", 0.999, 0.8331, 0.5331], ["Ga", 0.9998, 0.3326, 0.5333], ["N", 0.0, 0.5, 0.5196], ["N", 0.1667, 0.8333, 0.5196], ["N", 0.0, 0.0, 0.5196], ["N", 0.1667, 0.3333, 0.5196], ["N", 0.3333, 0.6667, 0.5196], ["N", 0.3333, 0.1667, 0.5196], ["N", 0.5, 0.5, 0.5196], ["N", 0.6667, 0.8333, 0.5196], ["N", 0.5, 0.0, 0.5196], ["N", 0.6667, 0.3333, 0.5196], ["N", 0.8333, 0.6667, 0.5196], ["N", 0.8333, 0.1667, 0.5196], ["Ga", 0.0, 0.5, 0.4787], ["Ga", 0.1667, 0.8333, 0.4787], ["Ga", 0.0, 0.0, 0.4787], ["Ga", 0.1667, 0.3333, 0.4787], ["Ga", 0.3333, 0.6667, 0.4787], ["Ga", 0.3333, 0.1667, 0.4787], ["Ga", 0.5, 0.5, 0.4787], ["Ga", 0.6667, 0.8333, 0.4787], ["Ga", 0.5, 0.0, 0.4787], ["Ga", 0.6667, 0.3333, 0.4787], ["Ga", 0.8333, 0.6667, 0.4787], ["Ga", 0.8333, 0.1667, 0.4787], ["N", 0.1667, 0.6667, 0.4653], ["N", 0.3333, 1.0, 0.4653], ["N", 0.1667, 0.1667, 0.4653], ["N", 0.3333, 0.5, 0.4653], ["N", 0.5, 0.8333, 0.4653], ["N", 0.5, 0.3333, 0.4653], ["N", 0.6667, 0.6667, 0.4653], ["N", 0.8333, 1.0, 0.4653], ["N", 0.6667, 0.1667, 0.4653], ["N", 0.8333, 0.5, 0.4653], ["N", 0.0, 0.8333, 0.4653], ["N", 1.0, 0.3333, 0.4653], ["Ga", 0.1667, 0.6667, 0.4243], ["Ga", 0.3333, 1.0, 0.4243], ["Ga", 0.1667, 0.1667, 0.4243], ["Ga", 0.3333, 0.5, 0.4243], ["Ga", 0.5, 0.8333, 0.4243], ["Ga", 0.5, 0.3333, 0.4243], ["Ga", 0.6667, 0.6667, 0.4243], ["Ga", 0.8333, 1.0, 0.4243], ["Ga", 0.6667, 0.1667, 0.4243], ["Ga", 0.8333, 0.5, 0.4243], ["Ga", 0.0, 0.8333, 0.4243], ["Ga", 1.0, 0.3333, 0.4243], ["N", 0.0, 0.5, 0.4109], ["N", 0.1667, 0.8333, 0.4109], ["N", 0.0, 0.0, 0.4109], ["N", 0.1667, 0.3333, 0.4109], ["N", 0.3333, 0.6667, 0.4109], ["N", 0.3333, 0.1667, 0.4109], ["N", 0.5, 0.5, 0.4109], ["N", 0.6667, 0.8333, 0.4109], ["N", 0.5, 0.0, 0.4109], ["N", 0.6667, 0.3333, 0.4109], ["N", 0.8333, 0.6667, 0.4109], ["N", 0.8333, 0.1667, 0.4109], ["Ga", 0.0, 0.5, 0.3699], ["Ga", 0.1667, 0.8333, 0.3699], ["Ga", 0.0, 0.0, 0.3699], ["Ga", 0.1667, 0.3333, 0.3699], ["Ga", 0.3333, 0.6667, 0.3699], ["Ga", 0.3333, 0.1667, 0.3699], ["Ga", 0.5, 0.5, 0.3699], ["Ga", 0.6667, 0.8333, 0.3699], ["Ga", 0.5, 0.0, 0.3699], ["Ga", 0.6667, 0.3333, 0.3699], ["Ga", 0.8333, 0.6667, 0.3699], ["Ga", 0.8333, 0.1667, 0.3699], ["N", 0.1667, 0.6667, 0.3565], ["N", 0.3333, 1.0, 0.3565], ["N", 0.1667, 0.1667, 0.3565], ["N", 0.3333, 0.5, 0.3565], ["N", 0.5, 0.8333, 0.3565], ["N", 0.5, 0.3333, 0.3565], ["N", 0.6667, 0.6667, 0.3565], ["N", 0.8333, 1.0, 0.3565], ["N", 0.6667, 0.1667, 0.3565], ["N", 0.8333, 0.5, 0.3565], ["N", 0.0, 0.8333, 0.3565], ["N", 1.0, 0.3333, 0.3565], ["H", 0.3333, 1.0, 0.3352], ["H", 0.1667, 0.1667, 0.3352], ["H", 0.3333, 0.5, 0.3352], ["H", 0.5, 0.8333, 0.3352], ["H", 0.6667, 0.6667, 0.3352], ["H", 0.6667, 0.1667, 0.3352], ["H", 0.8333, 0.5, 0.3352], ["H", 0.0, 0.8333, 0.3352], ["H", 1.0, 0.3333, 0.3352], ["Ga", 0.0026, 0.498, 0.9997], ["Ga", 0.1682, 0.8286, 0.9998], ["Ga", 0.0034, 0.0024, 0.0002], ["Ga", 0.1727, 0.3368, 0.0015], ["Ga", 0.3326, 0.6674, 0.9995], ["Ga", 0.3438, 0.1703, 0.9973], ["Ga", 0.5015, 0.5055, 0.9999], ["Ga", 0.6691, 0.8365, 0.999], ["Ga", 0.5066, 0.0012, 0.9991], ["Ga", 0.6747, 0.335, 0.0031], ["Ga", 0.8331, 0.6655, 0.0016], ["Ga", 0.8366, 0.1679, 0.0001], ["N", 0.1669, 0.6647, 0.0138], ["N", 0.3365, 0.0001, 0.0112], ["N", 0.1756, 0.1681, 0.0124], ["N", 0.3379, 0.5051, 0.0142], ["N", 0.5003, 0.8334, 0.0129], ["N", 0.5054, 0.3384, 0.0128], ["N", 0.6685, 0.6699, 0.0131], ["N", 0.8365, 0.0014, 0.0135], ["N", 0.67, 0.1655, 0.0145], ["N", 0.8401, 0.5035, 0.0144], ["N", 0.003, 0.8334, 0.0133], ["N", 0.0021, 0.3329, 0.0139], ["Ga", 0.1667, 0.6661, 0.0543], ["Ga", 0.334, 0.0003, 0.0533], ["Ga", 0.1683, 0.1667, 0.0537], ["Ga", 0.3341, 0.5013, 0.0545], ["Ga", 0.4998, 0.8333, 0.0538], ["Ga", 0.4999, 0.3341, 0.054], ["Ga", 0.6665, 0.6674, 0.0542], ["Ga", 0.8335, 0.0001, 0.0541], ["Ga", 0.6671, 0.1656, 0.0548], ["Ga", 0.8351, 0.5009, 0.0549], ["Ga", 0.0007, 0.8335, 0.0542], ["Ga", 0.9998, 0.3332, 0.0544], ["N", 0.0, 0.5, 0.0678], ["N", 0.1667, 0.8333, 0.0678], ["N", 0.0, 0.0, 0.0678], ["N", 0.1667, 0.3333, 0.0678], ["N", 0.3333, 0.6667, 0.0678], ["N", 0.3333, 0.1667, 0.0678], ["N", 0.5, 0.5, 0.0678], ["N", 0.6667, 0.8333, 0.0678], ["N", 0.5, 0.0, 0.0678], ["N", 0.6667, 0.3333, 0.0678], ["N", 0.8333, 0.6667, 0.0678], ["N", 0.8333, 0.1667, 0.0678], ["Ga", 0.0, 0.5, 0.1087], ["Ga", 0.1667, 0.8333, 0.1087], ["Ga", 0.0, 0.0, 0.1087], ["Ga", 0.1667, 0.3333, 0.1087], ["Ga", 0.3333, 0.6667, 0.1087], ["Ga", 0.3333, 0.1667, 0.1087], ["Ga", 0.5, 0.5, 0.1087], ["Ga", 0.6667, 0.8333, 0.1087], ["Ga", 0.5, 0.0, 0.1087], ["Ga", 0.6667, 0.3333, 0.1087], ["Ga", 0.8333, 0.6667, 0.1087], ["Ga", 0.8333, 0.1667, 0.1087], ["N", 0.1667, 0.6667, 0.1221], ["N", 0.3333, 1.0, 0.1221], ["N", 0.1667, 0.1667, 0.1221], ["N", 0.3333, 0.5, 0.1221], ["N", 0.5, 0.8333, 0.1221], ["N", 0.5, 0.3333, 0.1221], ["N", 0.6667, 0.6667, 0.1221], ["N", 0.8333, 1.0, 0.1221], ["N", 0.6667, 0.1667, 0.1221], ["N", 0.8333, 0.5, 0.1221], ["N", 0.0, 0.8333, 0.1221], ["N", 1.0, 0.3333, 0.1221], ["Ga", 0.1667, 0.6667, 0.1631], ["Ga", 0.3333, 1.0, 0.1631], ["Ga", 0.1667, 0.1667, 0.1631], ["Ga", 0.3333, 0.5, 0.1631], ["Ga", 0.5, 0.8333, 0.1631], ["Ga", 0.5, 0.3333, 0.1631], ["Ga", 0.6667, 0.6667, 0.1631], ["Ga", 0.8333, 1.0, 0.1631], ["Ga", 0.6667, 0.1667, 0.1631], ["Ga", 0.8333, 0.5, 0.1631], ["Ga", 0.0, 0.8333, 0.1631], ["Ga", 1.0, 0.3333, 0.1631], ["N", 0.0, 0.5, 0.1765], ["N", 0.1667, 0.8333, 0.1765], ["N", 0.0, 0.0, 0.1765], ["N", 0.1667, 0.3333, 0.1765], ["N", 0.3333, 0.6667, 0.1765], ["N", 0.3333, 0.1667, 0.1765], ["N", 0.5, 0.5, 0.1765], ["N", 0.6667, 0.8333, 0.1765], ["N", 0.5, 0.0, 0.1765], ["N", 0.6667, 0.3333, 0.1765], ["N", 0.8333, 0.6667, 0.1765], ["N", 0.8333, 0.1667, 0.1765], ["Ga", 0.0, 0.5, 0.2175], ["Ga", 0.1667, 0.8333, 0.2175], ["Ga", 0.0, 0.0, 0.2175], ["Ga", 0.1667, 0.3333, 0.2175], ["Ga", 0.3333, 0.6667, 0.2175], ["Ga", 0.3333, 0.1667, 0.2175], ["Ga", 0.5, 0.5, 0.2175], ["Ga", 0.6667, 0.8333, 0.2175], ["Ga", 0.5, 0.0, 0.2175], ["Ga", 0.6667, 0.3333, 0.2175], ["Ga", 0.8333, 0.6667, 0.2175], ["Ga", 0.8333, 0.1667, 0.2175], ["N", 0.1667, 0.6667, 0.2309], ["N", 0.3333, 1.0, 0.2309], ["N", 0.1667, 0.1667, 0.2309], ["N", 0.3333, 0.5, 0.2309], ["N", 0.5, 0.8333, 0.2309], ["N", 0.5, 0.3333, 0.2309], ["N", 0.6667, 0.6667, 0.2309], ["N", 0.8333, 1.0, 0.2309], ["N", 0.6667, 0.1667, 0.2309], ["N", 0.8333, 0.5, 0.2309], ["N", 0.0, 0.8333, 0.2309], ["N", 1.0, 0.3333, 0.2309], ["H", 0.3333, 1.0, 0.2523], ["H", 0.1667, 0.1667, 0.2523], ["H", 0.3333, 0.5, 0.2523], ["H", 0.5, 0.8333, 0.2523], ["H", 0.6667, 0.6667, 0.2523], ["H", 0.6667, 0.1667, 0.2523], ["H", 0.8333, 0.5, 0.2523], ["H", 0.0, 0.8333, 0.2523], ["H", 1.0, 0.3333, 0.2523], ["Ga", 0.6331, 0.1489, 0.6423], ["O", 0.1173, 0.305, 0.6285], ["O", 0.127, 0.8663, 0.752], ["O", 0.6569, 0.3688, 0.7929], ["O", 0.4061, 0.5922, 0.7346], ["O", 0.1822, 0.3576, 0.9639], ["O", 0.1295, 0.2685, 0.8615], ["O", 0.7169, 0.3357, 0.9657], ["Ga", 0.0896, 0.6855, 0.7606], ["O", 0.4552, 0.6771, 0.9118], ["Ga", 0.9977, 0.8186, 0.9494], ["Zn", 0.2719, 0.6064, 0.8149], ["O", 0.8814, 0.8756, 0.8543], ["Zn", 0.757, 0.1233, 0.8148], ["O", 0.8, 0.4883, 0.6993], ["Ga", 0.2959, 0.112, 0.8096], ["Zn", 0.9632, 0.9854, 0.8194], ["O", 0.6848, 0.5508, 0.8441], ["O", 0.1482, 0.1462, 0.8126], ["O", 0.0177, 0.2119, 0.9148], ["O", 0.8208, 0.2154, 0.6261], ["O", 0.266, 0.6939, 0.8513], ["Ga", 0.0941, 0.2754, 0.7914], ["Ga", 0.8058, 0.9797, 0.7622], ["O", 0.4125, 0.2774, 0.8289], ["Ga", 0.3099, 0.9974, 0.7463], ["O", 0.546, 0.0322, 0.961], ["Zn", 0.7363, 0.4567, 0.7542], ["O", 0.4529, 0.8098, 0.8083], ["O", 0.3907, 0.4775, 0.8643], ["Ga", 0.0213, 0.3248, 0.9449], ["O", 0.843, 0.0922, 0.7254], ["Ga", 0.3793, 0.8816, 0.8363], ["O", 0.6375, 0.2344, 0.8471], ["O", 0.4054, 0.6537, 0.6728], ["Zn", 0.9573, 0.025, 0.9244], ["Zn", 0.6454, 0.7482, 0.9276], ["O", 0.2052, 0.6341, 0.7791], ["O", 0.9537, 0.2721, 0.8139], ["O", 0.6266, 0.2984, 0.6254], ["Ga", 0.6452, 0.3105, 0.6988], ["O", 0.6118, 0.372, 0.923], ["O", 0.4064, 0.198, 0.959], ["O", 0.4281, 0.0528, 0.6577], ["O", 0.331, 0.178, 0.6227], ["O", 0.2371, 0.7818, 0.6802], ["O", 0.6169, 0.0813, 0.7857], ["O", 0.6654, 0.5808, 0.7387], ["Ga", 0.4336, 0.5392, 0.6961], ["O", 0.0738, 0.4854, 0.6738], ["Ga", 0.0396, 0.1931, 0.7331], ["Ga", 0.402, 0.9428, 0.6892], ["Zn", 0.6239, 0.7864, 0.8178], ["O", 0.6441, 0.7948, 0.6272], ["O", 0.9412, 0.1722, 0.6714], ["Ga", 0.1481, 0.6425, 0.9391], ["O", 0.8627, 0.853, 0.7492], ["O", 0.4872, 0.5169, 0.9607], ["Ga", 0.3337, 0.5297, 0.9402], ["O", 0.3543, 0.0648, 0.7105], ["Ga", 0.1797, 0.3447, 0.8968], ["Ga", 0.7909, 0.4888, 0.9419], ["Ga", 0.8278, 0.7205, 0.777], ["O", 0.9494, 0.7623, 0.7006], ["O", 0.9756, 0.6863, 0.8641], ["Zn", 0.0106, 0.5955, 0.697], ["Ga", 0.5702, 0.6627, 0.7545], ["Ga", 0.2919, 0.3446, 0.8383], ["O", 0.8306, 0.6556, 0.9622], ["O", 0.1095, 0.5976, 0.7295], ["O", 0.1314, 0.3586, 0.7531], ["O", 0.5853, 0.7629, 0.8573], ["O", 0.2528, 0.4274, 0.8083], ["Ga", 0.093, 0.6181, 0.8748], ["Ga", 0.573, 0.1965, 0.9427], ["Ga", 0.0562, 0.1333, 0.6489], ["Ga", 0.2551, 0.0118, 0.6437], ["O", 0.9905, 0.9893, 0.6254], ["O", 0.7105, 0.2123, 0.6787], ["Ga", 0.4554, 0.362, 0.9389], ["O", 0.9437, 0.8, 0.8066], ["O", 0.6225, 0.6238, 0.6838], ["Ga", 0.8882, 0.7034, 0.896], ["Ga", 0.0181, 0.9023, 0.7267], ["O", 0.4798, 0.9405, 0.8697], ["Ga", 0.7683, 0.0857, 0.6904], ["O", 0.6179, 0.8511, 0.7546], ["O", 0.6317, 0.2758, 0.7372], ["O", 0.3754, 0.1351, 0.7733], ["O", 0.5788, 0.9378, 0.6804], ["O", 0.7559, 0.9482, 0.9125], ["Zn", 0.6672, 0.6484, 0.6438], ["Ga", 0.5148, 0.8196, 0.6462], ["Ga", 0.9832, 0.3474, 0.6456], ["O", 0.8541, 0.1696, 0.961], ["Ga", 0.6956, 0.0232, 0.9413], ["O", 0.9877, 0.1166, 0.7692], ["Zn", 0.7592, 0.9272, 0.8724], ["O", 0.6653, 0.8556, 0.9612], ["O", 0.3061, 0.6596, 0.961], ["Ga", 0.392, 0.7573, 0.8868], ["O", 0.0108, 0.5118, 0.6244], ["O", 0.7816, 0.9614, 0.8031], ["O", 0.9024, 0.6094, 0.7666], ["O", 0.297, 0.3587, 0.7001], ["O", 0.0052, 0.979, 0.9625], ["O", 0.7909, 0.1145, 0.8584], ["Ga", 0.2268, 0.5462, 0.7464], ["Ga", 0.609, 0.3658, 0.8303], ["Ga", 0.6395, 0.1267, 0.8754], ["O", 0.7002, 0.6504, 0.8997], ["O", 0.1797, 0.0898, 0.6678], ["O", 0.1613, 0.4796, 0.9192], ["O", 0.0032, 0.4831, 0.9603], ["O", 0.1594, 0.846, 0.6252], ["O", 0.1393, 0.7893, 0.9609], ["O", 0.3356, 0.7085, 0.6268], ["Ga", 0.8639, 0.7129, 0.8392], ["O", 0.2185, 0.7285, 0.9032], ["Ga", 0.2386, 0.6351, 0.6609], ["O", 0.8252, 0.6514, 0.6263], ["Ga", 0.573, 0.5972, 0.8699], ["Zn", 0.998, 0.6731, 0.6365], ["Ga", 0.7626, 0.6324, 0.7049], ["Ga", 0.9694, 0.2805, 0.8525], ["Ga", 0.2985, 0.1948, 0.697], ["O", 0.4968, 0.3097, 0.68], ["O", 0.5044, 0.4815, 0.6267], ["O", 0.6433, 0.6638, 0.7896], ["Ga", 0.4857, 0.3207, 0.6413], ["O", 0.0, 0.4345, 0.87], ["O", 0.9883, 0.8703, 0.9136], ["O", 0.56, 0.984, 0.6224], ["O", 0.3348, 0.3805, 0.917], ["Ga", 0.5683, 0.2067, 0.7731], ["O", 0.9347, 0.5907, 0.9176], ["O", 0.6495, 0.1364, 0.9138], ["O", 0.3967, 0.8962, 0.7443], ["O", 0.1243, 0.0936, 0.7215], ["Ga", 0.5005, 0.898, 0.7732], ["O", 0.2829, 0.9516, 0.8208]]}, "definitions": "The barrier for holes is the channel's valence edge less the insulator's, and that for electrons is the insulator's conduction edge less the channel's. By our own rule, the glass's valence edge passes over one filled level for every 20 anions, which in oxides usually puts it 0.2 to 0.7 eV under the highest, and with nitrogen can put it further. Its conduction edge passes over up to as many empty levels that are spread over fewer than ten atoms.", "run_times": ["r²SCAN and HSE06 on the channel's crystal (4 atoms): 11 s on 16 vCPUs (Intel Xeon).", "melt, quench and vibrations of the glass with PET-MAD, 6 runs (132 atoms): 1,485 to 2,927 s each on 4 vCPUs (AMD EPYC, Intel Xeon).", "r²SCAN relaxation of the glass in the DFT code, 6 runs (132 atoms): 307 to 552 s each on 16 vCPUs (Intel Xeon).", "levels of the glass in the DFT code, once with HSE06 and twice with dielectric-dependent PBE0, 6 runs (132 atoms): 483 to 1,425 s each on 16 vCPUs (AMD EPYC, Intel Xeon).", "melt and quench of the insulator on the channel with PET-MAD, 10 runs (309 atoms): 1,252 to 4,178 s each on 16 vCPUs (AMD EPYC, Intel Xeon).", "r²SCAN relaxation of the stack in the DFT code, 10 runs (399 atoms): 304 to 793 s each on 16 vCPUs (AMD EPYC, Intel Xeon)."]}